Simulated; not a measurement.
{"material": "HfGe₂ on α-Ga₂O₃(0001)", "family": "contacts to zinc oxide and gallium oxide", "design": {"semiconductor": "alpha-Ga2O3", "face": "(0001)", "contact": "HfGe2"}, "name": "HfGe₂ on α-Ga₂O₃(0001)", "semiconductor": "alpha-Ga2O3", "semiconductor_face": "(0001)", "contact": "HfGe2", "contact_structure": "C49", "contact_space_group": "Cmcm", "spin": "none, so any magnetic order is left out", "terminating_element": null, "segregated_element": null, "method": "Periodic cells of alternating semiconductor and contact, each with two interfaces and its own orientation of the contact, which takes the strain. The learned potential PET-MAD chose each cell's endings and arrangement. Our DFT code then relaxed all but the semiconductor's middle in r²SCAN (PAW, 480 eV). A barrier joins r²SCAN's Fermi level to the bulk's HSE06 band edges through the electrostatic potential in that middle, with spin–orbit coupling in the valence edge. It and the interface energy are means of the cell's two interfaces. The interface energy is against the bulk semiconductor and the strained contact, whose strain energy is the learned potential's, at the chemical potentials given, which are in the middle of any range that is left free, and against the pure element for any added atoms. That with no reservoir has each cell at the potentials that favour it least, of those that the two crystals allow. A relaxation has settled once its forces are under 0.12 eV/Å and the next step promises under 0.03 eV, or once they are under 0.35 eV/Å and two steps have gained under 0.03 eV.", "check_against_measurements": {"summary": "This method failed its comparison with measurements on such contacts. Against published electron barriers of 28 contacts on ZnO and β-Ga₂O₃, it was 0.57 eV off (root mean square), and 0.28 eV too low on average. The difference between two contacts was 0.75 eV off, which is worse than the 0.25 eV of predicting none, as it makes barriers vary with the metal far more than measured ones do. Compounds and interface energies are unchecked. That comparison came before the search was made to favour stoichiometric faces, and a rerun of most of its cases was still worse than predicting none. The calculated gaps of ZnO and β-Ga₂O₃ are only 2.50 and 4.19 eV, against a measured 3.35 (as quoted in Allen's thesis, University of Canterbury, 2008) and 4.88 (as quoted by Mock et al., Physical Review B 96, 245205, 2017), so hole barriers are probably too low. So these values are this method's, and aren't known to be a real contact's.", "properties": {}}, "notes": ["every interface is clean and at 0 K; the search lets the outer 3 to 4 Å of each crystal mix, which for a reactive metal can take up most or all of the contact, as that may be only 11 Å thick", "the search is short and can miss the lowest arrangement, and the barriers have no image lowering or band bending", "the k-mesh is shifted to leave out the zone's centre, so states at a band's very edge aren't sampled; a negative barrier means that the Fermi level lies in the band, and its size is rough", "VASP supplied the band edges' small steps from the k-mesh to the true extrema, and the spin–orbit shift", "in choosing the cells, any more or less O than a stoichiometric face has was priced at whichever end of the semiconductor's range of chemical potentials favours it least"], "caution": "Some of these results are doubtful; see the notes after them.", "electron_barrier_eV": -0.13, "hole_barrier_eV": 4.75, "hse06_band_gap_eV": 4.62, "interface_energy_J_per_m2": -3.24, "interface_energy_with_no_reservoir_J_per_m2": -0.14, "values_are": "means over the cells", "cells_without_a_result": 0, "barrier_standard_error_eV": 1.38, "barrier_standard_error_is": "from the difference between a cell's two interfaces", "chemical_potentials_against_the_elements_eV": {"Ga": -2.59, "O": -1.72, "Hf": -0.72, "Ge": -0.36}, "cells": [{"contact_face": "(010)", "contact_strains_percent": [-2.7, -6.5], "area_angstrom2": 64.5, "formula": "Ga52Ge30Hf21O90", "electron_barrier_eV": -0.13, "hole_barrier_eV": 4.75, "interface_energy_J_per_m2": -3.24, "rough_electron_barriers_at_the_semiconductors_upper_and_lower_faces_from_the_field_in_its_middle_eV": [1.25, -1.51], "depth_of_the_deepest_atom_whose_bonding_differs_from_the_bulks_angstrom": 5.1, "k_mesh": [6, 2, 1], "largest_force_eV_per_angstrom": 0.055, "relaxation_settled": true, "thickest_mixed_layer_angstrom": 1.5, "contact_atoms": 51, "contact_atoms_over_3.6_angstrom_from_the_semiconductors": 27, "structure_from_the_learned_potential": {"lattice_angstrom": [[4.984, 0.0, 0.0], [-2.492, 12.95, 0.0], [0.771, 4.431, 35.531]], "species": ["Ge", "Ge", "Ge", "Ge", "Ge", "Ge", "Ge", "Ge", "Ge", "Ge", "Hf", "Hf", "Hf", "Hf", "Hf", "O", "O", "O", "O", "O", "O", "O", "O", "O", "Hf", "Ga", "Ga", "Ga", "Ga", "Ga", "O", "O", "O", "O", "O", "O", "O", "O", "O", "Ga", "Ga", "Ga", "Ga", "Ga", "Ga", "O", "O", "O", "O", "O", "O", "O", "O", "O", "Ga", "Ga", "Ga", "Ga", "Ga", "Ga", "O", "O", "O", "O", "O", "O", "O", "O", "O", "Ga", "Ga", "Ga", "Ga", "Ga", "Ga", "O", "O", "O", "O", "O", "O", "O", "O", "O", "Ga", "Ga", "Ga", "Ga", "Ga", "Ga", "O", "O", "O", "O", "O", "O", "O", "O", "O", "Ga", "Ga", "Ga", "Ga", "Ga", "Ga", "O", "O", "O", "O", "O", "O", "O", "O", "O", "Ga", "Ga", "Ga", "Ga", "Ga", "Ga", "O", "O", "O", "O", "O", "O", "O", "O", "O", "Ga", "Ga", "Ga", "Ga", "Ga", "Ga", "O", "O", "O", "O", "O", "O", "O", "O", "O", "Ga", "Ga", "Ga", "Ga", "Ga", "O", "O", "O", "O", "O", "O", "O", "O", "O", "Hf", "Hf", "Hf", "Hf", "Hf", "Ge", "Ge", "Ge", "Ge", "Ge", "Ge", "Ge", "Ge", "Ge", "Ge", "Hf", "Hf", "Hf", "Hf", "Hf", "Ge", "Ge", "Ge", "Ge", "Ge", "Ge", "Ge", "Ge", "Ge", "Ge", "Hf", "Hf", "Hf", "Hf", "Hf"], "cartesian_positions_angstrom": [[2.178, 2.008, -15.24], [2.096, 12.368, -15.214], [2.188, 4.674, -15.172], [-0.371, 9.821, -15.124], [-0.413, 12.371, -15.145], [-0.414, 7.262, -15.066], [-0.325, 2.035, -15.043], [2.076, 7.237, -14.983], [2.108, 9.799, -15.004], [-0.33, 4.646, -14.914], [1.24, 3.285, -13.102], [3.322, 0.602, -13.088], [-1.664, 11.265, -12.922], [3.309, 6.064, -12.801], [0.779, 8.42, -12.688], [-0.749, 9.604, -12.042], [-0.042, 6.745, -11.95], [2.382, 12.933, -11.95], [2.498, 1.999, -11.742], [2.074, 4.722, -11.742], [1.744, 10.221, -11.6], [-0.256, 12.282, -11.474], [2.45, 7.579, -11.377], [0.066, 2.911, -11.383], [1.039, 0.994, -10.631], [3.05, 9.335, -10.604], [0.842, 4.394, -10.312], [0.606, 11.102, -10.301], [3.534, 2.769, -10.243], [2.593, 7.016, -9.553], [4.319, 1.265, -9.42], [-0.632, 9.955, -9.382], [1.858, 2.968, -9.357], [-0.827, 4.359, -9.345], [1.911, 8.71, -9.046], [1.934, 11.366, -9.047], [1.571, 5.607, -9.031], [-0.66, 7.071, -8.969], [1.744, 0.227, -8.923], [0.076, 8.638, -8.154], [2.468, 12.904, -8.09], [2.575, 4.245, -8.021], [0.036, 5.798, -7.62], [2.496, 10.089, -7.61], [2.419, 1.29, -7.484], [3.288, 2.861, -6.93], [0.966, 4.292, -6.83], [0.776, 9.938, -6.824], [0.853, 7.315, -6.826], [3.292, 5.59, -6.807], [-1.466, 8.659, -6.821], [-1.692, 11.61, -6.788], [1.0, 12.896, -6.772], [0.705, 1.317, -6.758], [2.539, 7.225, -5.911], [0.002, 11.465, -5.893], [-0.015, 2.879, -5.913], [2.466, 4.351, -5.219], [0.024, 8.636, -5.304], [4.987, -0.006, -5.256], [-0.754, 4.192, -4.57], [1.72, 5.911, -4.54], [-0.958, 7.174, -4.573], [1.763, 8.511, -4.549], [-0.753, 10.191, -4.532], [1.519, 11.492, -4.539], [-0.738, 12.832, -4.544], [4.212, 1.582, -4.536], [1.524, 2.871, -4.558], [0.0, 5.755, -3.657], [2.492, 10.072, -3.657], [2.492, 1.439, -3.657], [2.492, 7.194, -3.064], [0.0, 11.511, -3.064], [0.0, 2.878, -3.064], [3.249, 8.761, -2.24], [0.757, 7.066, -2.24], [3.471, 5.755, -2.24], [3.249, 0.128, -2.24], [-1.736, 11.382, -2.24], [0.979, 10.072, -2.24], [0.757, 4.445, -2.24], [3.249, 2.75, -2.24], [0.979, 1.439, -2.24], [0.0, 8.633, -1.417], [0.0, 0.0, -1.417], [2.492, 4.316, -1.417], [0.0, 5.755, -0.823], [2.492, 10.072, -0.823], [2.492, 1.439, -0.823], [1.736, 5.627, 0.0], [-0.757, 7.322, 0.0], [1.513, 8.633, 0.0], [-0.757, 9.944, 0.0], [1.736, 11.639, 0.0], [-0.979, 12.95, 0.0], [4.228, 1.311, 0.0], [1.736, 3.006, 0.0], [4.005, 4.316, 0.0], [2.492, 7.194, 0.823], [0.0, 11.511, 0.823], [0.0, 2.878, 0.823], [0.0, 8.633, 1.417], [2.492, 12.95, 1.417], [2.492, 4.316, 1.417], [0.757, 10.2, 2.24], [3.249, 8.505, 2.24], [0.979, 7.194, 2.24], [0.757, 1.567, 2.24], [0.757, 12.821, 2.24], [-1.513, 11.511, 2.24], [3.249, 5.884, 2.24], [0.757, 4.188, 2.24], [3.471, 2.878, 2.24], [2.492, 10.072, 3.064], [2.492, 1.439, 3.064], [0.0, 5.755, 3.064], [2.492, 7.194, 3.657], [0.0, 11.511, 3.657], [0.0, 2.878, 3.657], [-0.764, 7.042, 4.529], [1.731, 8.756, 4.484], [-0.944, 10.096, 4.512], [1.757, 11.415, 4.47], [1.749, 0.141, 4.499], [4.004, 1.454, 4.51], [1.719, 2.721, 4.493], [-0.756, 4.423, 4.554], [1.517, 5.723, 4.494], [0.039, 8.64, 5.5], [2.498, 12.954, 5.21], [2.46, 4.286, 5.214], [2.559, 10.116, 5.852], [2.502, 1.397, 5.895], [-0.034, 5.776, 5.926], [0.743, 7.248, 6.735], [-1.492, 8.753, 6.729], [0.923, 9.934, 6.734], [3.237, 3.008, 6.715], [0.972, 12.897, 6.73], [0.781, 1.354, 6.742], [0.966, 4.29, 6.804], [-1.604, 11.653, 6.808], [3.241, 5.77, 6.93], [2.417, 7.471, 7.356], [0.115, 11.292, 7.61], [-0.045, 2.853, 7.57], [4.992, 0.017, 7.936], [2.543, 4.335, 7.996], [4.243, 1.481, 8.92], [4.17, 4.087, 8.988], [1.618, 11.608, 9.031], [1.645, 2.813, 9.159], [2.081, 8.133, 9.254], [-0.92, 12.903, 9.207], [-0.619, 10.23, 9.243], [1.796, 5.36, 9.42], [-0.41, 7.121, 9.619], [2.698, 1.365, 10.098], [0.414, 8.793, 10.186], [-1.86, 11.424, 10.282], [0.543, 4.079, 10.371], [2.891, 6.663, 10.448], [4.167, 0.002, 12.394], [1.664, 10.334, 12.451], [4.14, 2.594, 12.433], [1.679, -0.015, 12.508], [-0.839, 5.198, 12.585], [1.655, 2.59, 12.534], [1.627, 7.776, 12.639], [-0.819, 10.328, 12.617], [-0.853, 7.802, 12.692], [1.656, 5.204, 12.698], [2.909, 3.869, 14.765], [0.397, 1.288, 14.675], [2.907, 9.089, 14.806], [0.41, 6.487, 14.845], [0.439, 11.668, 14.708], [0.41, 3.863, 15.613], [2.894, 1.281, 15.596], [0.422, 9.097, 15.671], [2.902, 6.478, 15.665], [-2.058, 11.679, 15.615], [1.641, 2.552, 17.338], [4.124, -0.02, 17.347], [1.688, 7.794, 17.406], [-0.83, 5.158, 17.369], [-0.845, 10.38, 17.391], [4.129, 2.544, 18.203], [1.627, -0.006, 18.278], [-0.791, 7.784, 18.218], [1.657, 5.16, 18.156], [1.647, 10.384, 18.272]]}, "structure_relaxed_in_r2scan": {"lattice_angstrom": [[4.984, 0.0, 0.0], [-2.492, 12.95, 0.0], [0.745, 4.41, 35.509]], "species": ["Ge", "Ge", "Ge", "Ge", "Ge", "Ge", "Ge", "Ge", "Ge", "Ge", "Hf", "Hf", "Hf", "Hf", "Hf", "O", "O", "O", "O", "O", "O", "O", "O", "O", "Hf", "Ga", "Ga", "Ga", "Ga", "Ga", "O", "O", "O", "O", "O", "O", "O", "O", "O", "Ga", "Ga", "Ga", "Ga", "Ga", "Ga", "O", "O", "O", "O", "O", "O", "O", "O", "O", "Ga", "Ga", "Ga", "Ga", "Ga", "Ga", "O", "O", "O", "O", "O", "O", "O", "O", "O", "Ga", "Ga", "Ga", "Ga", "Ga", "Ga", "O", "O", "O", "O", "O", "O", "O", "O", "O", "Ga", "Ga", "Ga", "Ga", "Ga", "Ga", "O", "O", "O", "O", "O", "O", "O", "O", "O", "Ga", "Ga", "Ga", "Ga", "Ga", "Ga", "O", "O", "O", "O", "O", "O", "O", "O", "O", "Ga", "Ga", "Ga", "Ga", "Ga", "Ga", "O", "O", "O", "O", "O", "O", "O", "O", "O", "Ga", "Ga", "Ga", "Ga", "Ga", "Ga", "O", "O", "O", "O", "O", "O", "O", "O", "O", "Ga", "Ga", "Ga", "Ga", "Ga", "O", "O", "O", "O", "O", "O", "O", "O", "O", "Hf", "Hf", "Hf", "Hf", "Hf", "Ge", "Ge", "Ge", "Ge", "Ge", "Ge", "Ge", "Ge", "Ge", "Ge", "Hf", "Hf", "Hf", "Hf", "Hf", "Ge", "Ge", "Ge", "Ge", "Ge", "Ge", "Ge", "Ge", "Ge", "Ge", "Hf", "Hf", "Hf", "Hf", "Hf"], "cartesian_positions_angstrom": [[2.196, 2.036, -15.245], [2.116, 12.388, -15.238], [2.202, 4.695, -15.178], [-0.331, 9.869, -15.165], [-0.384, 12.411, -15.23], [-0.373, 7.282, -15.1], [-0.29, 2.057, -15.102], [2.121, 7.254, -15.026], [2.147, 9.812, -15.049], [-0.304, 4.669, -15.001], [1.218, 3.32, -13.092], [3.301, 0.607, -13.11], [-1.609, 11.298, -12.987], [3.342, 6.045, -12.822], [0.8, 8.43, -12.742], [-0.743, 9.611, -12.096], [-0.014, 6.791, -11.982], [2.412, 12.95, -11.996], [2.462, 1.99, -11.738], [2.103, 4.705, -11.718], [1.744, 10.224, -11.562], [-0.246, 12.284, -11.432], [2.476, 7.564, -11.361], [0.08, 2.894, -11.325], [1.019, 0.969, -10.641], [3.078, 9.301, -10.671], [0.831, 4.409, -10.311], [0.61, 11.095, -10.299], [3.516, 2.773, -10.26], [2.576, 7.009, -9.557], [4.29, 1.254, -9.404], [-0.652, 9.934, -9.397], [1.874, 2.952, -9.302], [-0.822, 4.335, -9.272], [1.891, 8.694, -9.009], [1.891, 11.369, -8.994], [1.569, 5.6, -8.989], [-0.686, 7.056, -8.924], [1.706, 0.213, -8.896], [0.076, 8.627, -8.174], [2.442, 12.913, -8.085], [2.591, 4.245, -8.017], [0.032, 5.787, -7.621], [2.486, 10.081, -7.634], [2.405, 1.317, -7.528], [3.261, 2.871, -6.86], [0.97, 4.292, -6.784], [0.77, 9.934, -6.797], [0.829, 7.311, -6.772], [3.293, 5.579, -6.751], [-1.471, 8.671, -6.788], [-1.719, 11.605, -6.75], [0.978, 12.926, -6.745], [0.706, 1.311, -6.724], [2.54, 7.223, -5.916], [-0.005, 11.471, -5.911], [-0.018, 2.877, -5.912], [2.463, 4.344, -5.237], [0.022, 8.636, -5.324], [4.986, -0.008, -5.269], [-0.762, 4.179, -4.522], [1.73, 5.903, -4.495], [-0.967, 7.188, -4.529], [1.754, 8.51, -4.515], [-0.746, 10.194, -4.501], [1.511, 11.5, -4.507], [-0.748, 12.823, -4.505], [4.221, 1.572, -4.497], [1.515, 2.875, -4.51], [0.0, 5.755, -3.657], [2.492, 10.072, -3.657], [2.492, 1.439, -3.657], [2.492, 7.194, -3.064], [0.0, 11.511, -3.064], [0.0, 2.878, -3.064], [3.249, 8.761, -2.24], [0.757, 7.066, -2.24], [3.471, 5.755, -2.24], [3.249, 0.128, -2.24], [-1.736, 11.382, -2.24], [0.979, 10.072, -2.24], [0.757, 4.445, -2.24], [3.249, 2.75, -2.24], [0.979, 1.439, -2.24], [0.0, 8.633, -1.417], [0.0, 0.0, -1.417], [2.492, 4.316, -1.417], [0.0, 5.755, -0.823], [2.492, 10.072, -0.823], [2.492, 1.439, -0.823], [1.736, 5.627, 0.0], [-0.757, 7.322, 0.0], [1.513, 8.633, 0.0], [-0.757, 9.944, 0.0], [1.736, 11.639, 0.0], [-0.979, 12.95, 0.0], [4.228, 1.311, 0.0], [1.736, 3.006, 0.0], [4.005, 4.316, 0.0], [2.492, 7.194, 0.823], [0.0, 11.511, 0.823], [0.0, 2.878, 0.823], [0.0, 8.633, 1.417], [2.492, 12.95, 1.417], [2.492, 4.316, 1.417], [0.757, 10.2, 2.24], [3.249, 8.505, 2.24], [0.979, 7.194, 2.24], [0.757, 1.567, 2.24], [0.757, 12.821, 2.24], [-1.513, 11.511, 2.24], [3.249, 5.884, 2.24], [0.757, 4.188, 2.24], [3.471, 2.878, 2.24], [2.492, 10.072, 3.064], [2.492, 1.439, 3.064], [0.0, 5.755, 3.064], [2.492, 7.194, 3.657], [0.0, 11.511, 3.657], [0.0, 2.878, 3.657], [-0.76, 7.038, 4.495], [1.721, 8.76, 4.443], [-0.953, 10.087, 4.476], [1.765, 11.419, 4.433], [1.743, 0.143, 4.466], [4.004, 1.446, 4.47], [1.727, 2.728, 4.46], [-0.766, 4.429, 4.517], [1.522, 5.713, 4.455], [0.04, 8.638, 5.497], [2.499, 12.954, 5.228], [2.458, 4.288, 5.242], [2.559, 10.123, 5.859], [2.51, 1.394, 5.9], [-0.033, 5.758, 5.93], [0.764, 7.242, 6.678], [-1.511, 8.721, 6.674], [0.898, 9.958, 6.681], [3.256, 3.002, 6.677], [0.985, 12.887, 6.678], [0.775, 1.342, 6.699], [0.976, 4.276, 6.761], [-1.598, 11.649, 6.769], [3.227, 5.744, 6.874], [2.421, 7.447, 7.378], [0.116, 11.288, 7.657], [-0.026, 2.835, 7.61], [4.988, 0.004, 7.935], [2.554, 4.302, 8.003], [4.205, 1.462, 8.871], [4.182, 4.072, 8.948], [1.62, 11.592, 8.98], [1.613, 2.797, 9.08], [2.058, 8.104, 9.197], [-0.918, 12.884, 9.148], [-0.639, 10.217, 9.207], [1.802, 5.348, 9.386], [-0.448, 7.126, 9.567], [2.662, 1.357, 10.088], [0.396, 8.77, 10.153], [-1.85, 11.415, 10.293], [0.559, 4.087, 10.378], [2.87, 6.653, 10.447], [4.153, 0.009, 12.382], [1.649, 10.352, 12.439], [4.138, 2.593, 12.43], [1.668, -0.007, 12.498], [-0.852, 5.198, 12.563], [1.653, 2.597, 12.519], [1.636, 7.796, 12.623], [-0.826, 10.328, 12.603], [-0.836, 7.799, 12.671], [1.641, 5.22, 12.681], [2.907, 3.881, 14.743], [0.391, 1.295, 14.673], [2.903, 9.092, 14.786], [0.401, 6.489, 14.825], [0.427, 11.668, 14.694], [0.407, 3.87, 15.558], [2.892, 1.286, 15.55], [0.418, 9.099, 15.627], [2.893, 6.487, 15.615], [-2.072, 11.677, 15.558], [1.646, 2.569, 17.316], [4.137, -0.008, 17.324], [1.675, 7.799, 17.386], [-0.844, 5.174, 17.331], [-0.841, 10.387, 17.352], [4.139, 2.564, 18.129], [1.643, 0.001, 18.218], [-0.808, 7.79, 18.185], [1.64, 5.182, 18.1], [1.652, 10.384, 18.21]]}}], "notes_on_the_results": {"notes": ["in cell 1 one or more of the contact's atoms have at least four O neighbours, as in their oxide, which the mixed layer's thickness can miss; the barrier is that of this reacted interface", "in cell 1 the two interfaces together hold much more O than the semiconductor's formula gives, as the search could add and remove atoms; a real contact with less O to draw on could have another barrier", "at electron barriers under 0.27 eV the Fermi level is inside r²SCAN's own conduction band, whose electrons may hold the barrier up", "a negative interface energy may mean that the two crystals gain by reacting, or may come from where a free chemical potential was put in its range. The barrier is that of the arrangements found, and another search could give a different one", "the search could add or remove atoms at the chemical potentials given, as if from a reservoir, and the interface energy includes what that gained; had the two crystals been their only source, with pure elements left over, the same cells would give −0.14 J/m², or less if those elements reacted in turn"]}, "run_times": ["structure search with the learned potential PET-MAD (193 atoms): 829 s on 16 vCPUs (AMD EPYC).", "r²SCAN relaxation in our DFT code (193 atoms): 500 s on 16 vCPUs (Intel Xeon).", "r²SCAN single point in our DFT code (193 atoms): 1,592 s on 16 vCPUs (Intel Xeon)."]}